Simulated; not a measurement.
{"title": "Al in place of Ga, by its depth in GaAs(110)", "sort": "surface segregation", "process": "epitaxy on GaAs from the vapour, or its doping, pretreatment or contamination", "equation": "Al (deep) + Ga (shallow) → Al (shallow) + Ga (deep)", "surface": "GaAs(110): unreconstructed, and the face of cleavage rather than the usual one of growth. It is clean.", "series": [{"series": "surface segregation, as the face changes (dopant: Al; its sublattice: cation sites; crystal: GaAs; cover: none)", "what_changes": "the face", "here": "(110)"}, {"series": "surface segregation, as the dopant changes (its sublattice: cation sites; crystal: GaAs; face: (110); cover: none)", "what_changes": "the dopant", "here": "Al"}, {"series": "surface segregation, as the crystal changes (dopant: Al; its sublattice: cation sites; face: (110); cover: none)", "what_changes": "the crystal", "here": "GaAs"}, {"series": "surface segregation, as the strain changes (dopant: Al; its sublattice: cation sites; crystal: GaAs; face: (110); cover: none)", "what_changes": "the strain", "here": "none"}], "method": {"slab": "The slab has 9 atomic layers, and was built at the bulk's r²SCAN+rVV10 lattice constants. Its lowest layer is held, as is the underside's ending of H. The top's reconstruction and cover were chosen, and weren't tested against others. The dopant was relaxed from the lattice's sites. No other form, such as an interstitial, was searched for. For this record DFT relaxed all but the 24 held atoms of the slab's 120 (AlGa₅₃As₅₄H₁₂), in a periodic cell of 11.98 by 11.30 Å at 90° (1.35 nm²) that is 30 Å high.", "dft": "Plane-wave PAW DFT in our DFT code, with a cutoff of 510 eV (around which the plane waves fade out), a 2×2 mesh of k-points shifted from Γ by 0.5 and 0.5 of a step, Gaussian smearing of 0.02 eV and a dipole correction. Structures were converged on r²SCAN+rVV10's own forces, to 0.03 eV/Å unless a doubt says otherwise, by our optimiser, in which a learned potential only chooses the next point. Each energy is then a single point with a search for lower electronic states, magnetic ones included. The values in HSE06-D3(BJ), rev-vdW-DF2, RPBE and ωB97M-V are such single points on r²SCAN+rVV10's structures, and not those methods' own minima or saddles. RPBE has no dispersion term, so can put a state that dispersion binds, as it does a large adsorbed molecule, far too high.", "search": "Each slab was relaxed by DFT from the built lattice, with no search for rebuilt forms, so a lower form may exist."}, "known_errors": ["This sort of step missed our check against measurements. Against 6 measured segregation enthalpies on Si(001) and Ge(001), r²SCAN+rVV10 was off by 0.29 eV on average (53% of their mean size), and too low in 4. On the same structures the error was 0.30 eV (53%) in HSE06-D3(BJ), 0.26 eV (47%) in rev-vdW-DF2, 0.28 eV (51%) in RPBE. Of 9 differences over 0.3 eV between those cases, r²SCAN+rVV10 had the right sign in 8, and was off by 0.39 eV (72%) on average. The references are all one laboratory's, from growth that may not have reached equilibrium, and no compound was checked.", "On our structures, mostly of non-metals, VASP's single points repeated 133 of r²SCAN+rVV10's barriers to 0.008 eV on average (1% of their mean size), and 159 reaction energies to 0.012 eV (1%). A finer k-mesh moved such values by under 0.01 eV on average (under 1%), and by 0.17 eV at most.", "Segregation energies can depend more on the k-mesh than that average, where the dopant gives a carrier. A dopant can also give its carrier to the surface's own states, and its energy then needn't have levelled off by the deep reference's layer.", "Energies are electronic ones, extrapolated to no smearing, with no zero-point, thermal or entropy terms and no spin–orbit coupling. They hold for this slab and coverage, and the slab's size wasn't varied for this case."], "values": [{"quantity": "segregation energy to the top atomic layer", "definition": "The neutral slab's energy with the Al atom there, less that with it in the sixth atomic layer, so it's negative where the shallower site is favoured. There is one Al atom to 135 Å² of the face, so neither state is the dilute bulk's.", "eV": {"r²SCAN+rVV10": 0.2, "HSE06-D3(BJ)": 0.22, "rev-vdW-DF2": 0.23, "RPBE": 0.25, "ωB97M-V": 0.22}, "agreement": "The slab's 4 methods with dispersion agree on the sign, and span 0.03 eV, or 15% of r²SCAN+rVV10's value. RPBE, without dispersion, has the same sign as r²SCAN+rVV10."}, {"quantity": "segregation energy to the second atomic layer", "definition": "As for the value before, at this site.", "eV": {"r²SCAN+rVV10": -0.03, "HSE06-D3(BJ)": -0.04, "rev-vdW-DF2": -0.01, "RPBE": -0.02, "ωB97M-V": -0.03}, "agreement": "The slab's 4 methods with dispersion agree on the sign, and span 0.03 eV."}, {"quantity": "segregation energy to the third atomic layer", "definition": "As for the value before, at this site.", "eV": {"r²SCAN+rVV10": 0.01, "HSE06-D3(BJ)": 0.0, "rev-vdW-DF2": 0.01, "RPBE": 0.0, "ωB97M-V": 0.01}, "agreement": "The slab's 4 methods with dispersion span 0.01 eV."}, {"quantity": "segregation energy to the fourth atomic layer", "definition": "As for the value before, at this site.", "eV": {"r²SCAN+rVV10": 0.0, "HSE06-D3(BJ)": 0.0, "rev-vdW-DF2": 0.0, "RPBE": 0.0, "ωB97M-V": 0.0}, "agreement": "The slab's 4 methods with dispersion span 0.00 eV."}], "states": {"about": "All of these are r²SCAN+rVV10's, unless a key names another method. An atom's number is its place in the cell, and a bonded neighbour is any atom within about 1.3 times the sum of the covalent radii, which at a saddle can be a mere contact. A slab's gap and edges are those of the whole thin slab at its k-points, surface states and underside included, so they aren't the material's own. Those points omit Γ, so they can overstate even the slab's gap, and serve only to compare states. The dipole is the whole cell's, and is positive where its positive end is on top.", "each": [{"state": "Al in the top atomic layer", "formula": "AlGa₅₃As₅₄H₁₂", "forms_relaxed_by_dft": 1, "bonded_neighbours_Å": {"Al5": "As17 2.42, As2 2.42, As3 2.42"}, "bader_charges_e": {"Al5": 1.95}, "gap_eV": {"r²SCAN+rVV10": 1.57, "HSE06-D3(BJ)": 1.94}, "band_edges_from_the_vacuum_eV": {"r²SCAN+rVV10": {"highest_filled": -5.35, "lowest_empty": -3.78}, "HSE06-D3(BJ)": {"highest_filled": -5.51, "lowest_empty": -3.57}}, "dipole_e_Å": -0.13, "positions_Å": "As2 3.99 1.15 23.49; As3 7.99 1.15 23.49; Al5 5.99 2.33 22.81; As17 5.99 4.17 21.24"}, {"state": "Al in the second atomic layer", "formula": "AlGa₅₃As₅₄H₁₂", "forms_relaxed_by_dft": 1, "bonded_neighbours_Å": {"Al14": "As23 2.45, As22 2.45, As2 2.46, As26 2.48"}, "bader_charges_e": {"Al14": 2.07}, "gap_eV": {"r²SCAN+rVV10": 1.55, "HSE06-D3(BJ)": 1.92}, "band_edges_from_the_vacuum_eV": {"r²SCAN+rVV10": {"highest_filled": -5.37, "lowest_empty": -3.81}, "HSE06-D3(BJ)": {"highest_filled": -5.53, "lowest_empty": -3.61}}, "dipole_e_Å": -0.14, "positions_Å": "As2 3.99 1.17 23.49; Al14 3.99 -0.05 21.35; As22 2.00 -1.48 21.23; As23 5.99 -1.48 21.23; As26 3.99 1.31 19.28"}, {"state": "Al in the third atomic layer", "formula": "AlGa₅₃As₅₄H₁₂", "forms_relaxed_by_dft": 1, "bonded_neighbours_Å": {"Al29": "As41 2.44, As26 2.45, As27 2.45, As17 2.46"}, "bader_charges_e": {"Al29": 2.09}, "gap_eV": {"r²SCAN+rVV10": 1.56, "HSE06-D3(BJ)": 1.93}, "band_edges_from_the_vacuum_eV": {"r²SCAN+rVV10": {"highest_filled": -5.36, "lowest_empty": -3.79}, "HSE06-D3(BJ)": {"highest_filled": -5.52, "lowest_empty": -3.59}}, "dipole_e_Å": -0.13, "positions_Å": "As17 5.99 4.17 21.23; As26 3.99 1.31 19.28; As27 7.99 1.31 19.28; Al29 5.99 2.74 19.23; As41 5.99 4.16 17.24"}, {"state": "Al in the fourth atomic layer", "formula": "AlGa₅₃As₅₄H₁₂", "forms_relaxed_by_dft": 1, "bonded_neighbours_Å": {"Al38": "As46 2.45, As47 2.45, As26 2.45, As50 2.45"}, "bader_charges_e": {"Al38": 2.1}, "gap_eV": {"r²SCAN+rVV10": 1.58, "HSE06-D3(BJ)": 1.95}, "band_edges_from_the_vacuum_eV": {"r²SCAN+rVV10": {"highest_filled": -5.36, "lowest_empty": -3.79}, "HSE06-D3(BJ)": {"highest_filled": -5.52, "lowest_empty": -3.58}}, "dipole_e_Å": -0.13, "positions_Å": "As26 3.99 1.32 19.28; Al38 3.99 -0.08 17.26; As46 2.00 -1.49 17.24; As47 5.99 -1.49 17.24; As50 3.99 1.32 15.25"}, {"state": "Al in the sixth atomic layer", "formula": "AlGa₅₃As₅₄H₁₂", "forms_relaxed_by_dft": 1, "bonded_neighbours_Å": {"Al62": "As71 2.45, As70 2.45, As50 2.45, As74 2.45"}, "bader_charges_e": {"Al62": 2.1}, "gap_eV": {"r²SCAN+rVV10": 1.58, "HSE06-D3(BJ)": 1.95}, "band_edges_from_the_vacuum_eV": {"r²SCAN+rVV10": {"highest_filled": -5.36, "lowest_empty": -3.78}, "HSE06-D3(BJ)": {"highest_filled": -5.52, "lowest_empty": -3.57}}, "dipole_e_Å": -0.13, "positions_Å": "As50 3.99 1.32 15.26; Al62 3.99 -0.08 13.25; As70 2.00 -1.50 13.27; As71 5.99 -1.50 13.27; As74 3.99 1.32 11.24"}]}, "run_times": ["r²SCAN+rVV10 relaxation in our DFT code, with the learned potential PET-MAD choosing the steps, 5 runs (120 atoms): 188 to 649 s each on 16 vCPUs (AMD EPYC, Intel Xeon).", "r²SCAN+rVV10 single point in our DFT code, with a search for lower electronic states, 5 runs (120 atoms): 326 to 532 s each on 16 vCPUs (AMD EPYC, Intel Xeon).", "rev-vdW-DF2 single point in our DFT code, with a search for lower electronic states, 5 runs (120 atoms): 194 to 322 s each on 16 vCPUs (AMD EPYC, Intel Xeon).", "RPBE single point in our DFT code, with a search for lower electronic states, 5 runs (120 atoms): 225 to 395 s each on 16 vCPUs (AMD EPYC, Intel Xeon).", "HSE06-D3(BJ) single point in our DFT code, with a search for lower electronic states, 3 runs (120 atoms): 682 to 1,114 s each on 32 vCPUs (AMD EPYC).", "ωB97M-V single point in our DFT code, with a search for lower electronic states, 4 runs (120 atoms): 2,879 to 3,693 s each on 32 vCPUs (AMD EPYC).", "HSE06-D3(BJ) single point in our DFT code, with a search for lower electronic states, 2 runs (120 atoms): 36 to 47 s each on one H100.", "ωB97M-V single point in our DFT code, with a search for lower electronic states (120 atoms): 100 s on one H100."]}